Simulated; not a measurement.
{"formula": "Cs3Pb2CdBr9", "space_group": "P-3m1", "property": "spin–orbit splittings at the band edges", "method": {"name": "r²SCAN with spin–orbit coupling", "program": "dft", "known_error": "In our tests on 11 semiconductors with no atom heavier than tellurium, r²SCAN's split-off energies were typically 5% under the measured ones (in Carrier and Wei, arXiv:cond-mat/0403409), while its gaps are usually too narrow, and its spin splittings have had only one test against measurement (Sakano et al., arXiv:1205.3005)."}, "notes": ["The bands, and so the gap, were made self-consistent with spin–orbit coupling, with no atom moved.", "The crystal has an inversion, which with time reversal keeps every level twofold, so no band's spins are split.", "Coordinates of k are in the reciprocal axes of the conventional cell.", "The remaining notes are on the crystal's structure and ground state.", "Without spin–orbit coupling, the gap in r²SCAN+rVV10 of a halide of Tl or Pb is typically about 10% too narrow.", "With spin–orbit coupling a gap in r²SCAN+rVV10 is usually too narrow, so it needn't be nearer the real one than the gap without."], "values": {"r²SCAN_gap_without_the_coupling_eV": 2.5, "r²SCAN_gap_with_the_coupling_eV": 2.08, "valence_top_at": "near k = (0.29, 0, 0.08)", "conduction_bottom_at": "Γ", "valence_spin_splitting_meV": 0, "valence_spin_splitting_coefficient_α_eV_Å": 0, "conduction_spin_splitting_meV": 0, "conduction_spin_splitting_coefficient_α_eV_Å": 0}, "structure": {"cell": {"a": 8.128, "c": 9.956}, "sites": [["Cs", "1a", 0, 0, 0], ["Cs", "2d", "1/3", "2/3", 0.3372], ["Pb", "2d", "1/3", "2/3", 0.8236], ["Cd", "1b", 0, 0, 0.5], ["Br", "3e", 0.5, 0, 0], ["Br", "6i", 0.1591, 0.8409, 0.6589]], "relaxed_in": "r²SCAN+rVV10", "starting_structure": "a calculated one from the Alexandria database"}, "ground_state": {"method": "r²SCAN+rVV10", "program": "dft", "energy_above_hull_meV_per_atom": 27, "magnetic_order": "none"}, "notes_on_the_results": {"notes": ["Without the coupling, the conduction edge at Γ has three levels within 1.47 eV. With it, the second pair of levels there lies 1.54 eV higher than the first, and the third 2.06 eV higher. The closest fit to one threefold level has a split-off energy of 1.13 eV. That doesn't count as a value, since levels so far apart may be unrelated, and fit by chance.", "Without the coupling, the valence edge isn't a threefold level that lies clear of the other bands, so it gets no split-off energy."]}, "run_times": {"this_property": ["r²SCAN single point, 2 runs (15 atoms): 12 s (18 k-points) and 25 s (100 k-points) on 4 vCPUs (Intel Xeon).", "r²SCAN single point with band energies, 3 runs (15 atoms, 18 k-points): from 16 s (bands at 57 k-points) to 22 s (bands at 48 k-points) on 16 vCPUs (Intel Xeon), summing to 55 s.", "r²SCAN+SOC single point with band energies (15 atoms, 18 k-points, with a search for the band edges over many further k-points): 12 s on 16 vCPUs (Intel Xeon).", "Together these used 20 vCPU-minutes."]}}